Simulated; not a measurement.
{"formula": "ZrAl2", "space_group": "P6_3/mmc", "property": "relaxed structure and formation energy", "method": {"name": "r²SCAN", "program": "dft", "known_error": "On alloys and other crystals with few anions or none in our tests, it missed measured formation enthalpies by 0.05 eV per atom and volumes by 1.5% on average. Its competing phases and elements may have used any of our builds. Put on one zero, their energies agreed within 0.13 meV per atom in nine of ten, but about one magnetic run in fifty ended in another state."}, "notes": ["A learned potential took the relaxation's first steps, and DFT finished it. No distortion of lower symmetry was looked for, except any that an order of spins or orbitals brings, so the crystal may be unstable against one.", "The hull is built from a list of measured and predicted phases of these elements, in the same method. Most of those were relaxed by a learned potential and then loosely by DFT, which in a few left the potential's cell as it was.", "In our tests the cohesive energies of 22 transition metals missed by 0.4 eV per atom on average, and a compound carries its elements' errors in proportion.", "The states at the Fermi level are averaged over about 0.1 eV.", "A label such as Zr1 counts that element's sites, in the structure's order.", "A crystal with this formula and space group has been made, but this one began from another, predicted structure, and needn't have the same arrangement of atoms.", "The formation energy is relative to ω-Zr (lower in r²SCAN than its usual form) and fcc Al."], "structure": {"cell": {"a": 5.293, "c": 17.398}, "sites": [["Zr", "4e", 0, 0, 0.0919], ["Zr", "4f", "1/3", "2/3", 0.1568], ["Al", "4f", "1/3", "2/3", 0.626], ["Al", "6g", 0.5, 0, 0], ["Al", "6h", 0.8379, 0.6758, 0.25]], "relaxed_in": "r²SCAN", "before_relaxation": {"source": "a calculated one from the Open Quantum Materials Database", "space_group": "P6_3/mmc", "cell": {"a": 5.307, "c": 17.456}, "sites": [["Zr", "4e", 0, 0, 0.0921], ["Zr", "4f", "1/3", "2/3", 0.1565], ["Al", "4f", "1/3", "2/3", 0.6261], ["Al", "6g", 0.5, 0, 0], ["Al", "6h", 0.8379, 0.6758, 0.25]]}}, "values": {"formation_energy_eV_per_atom": -0.603, "energy_above_hull_meV_per_atom": 0, "cohesive_energy_eV_per_atom": 4.89, "band_gap_eV": 0.0, "states_at_fermi_level_per_eV_per_atom": 0.24, "unenhanced_sommerfeld_coefficient_mJ_per_K2_per_mol_of_atoms": 0.57, "density_g_per_cm3": 4.57, "volume_Å3_per_atom": 17.59, "magnetic_order": "none", "dimensions_of_bonding": 3, "is_polar": false, "nearest_neighbours_Å": {"Al–Al": 2.57, "Zr–Al": 3.09}, "neighbours": {"Zr1": "12 Al (6 at 3.09, 3 at 3.11 and 3 at 3.13 Å) and 4 Zr (1 at 3.20 and 3 at 3.26 Å)", "Zr2": "12 Al (9 at 3.10 and 3 at 3.13 Å) and 4 Zr (1 at 3.24 and 3 at 3.26 Å)", "Al1": "6 Al at 2.67 Å and 6 Zr (3 at 3.10 and 3 at 3.11 Å) [icosahedron]", "Al2": "6 Al (4 at 2.65 and 2 at 2.67 Å) and 6 Zr (4 at 3.09 and 2 at 3.13 Å) [icosahedron]", "Al3": "6 Al (2 at 2.57, 2 at 2.67 and 2 at 2.72 Å) and 6 Zr (4 at 3.10 and 2 at 3.13 Å) [icosahedron]"}, "lowest_mixture_of_other_formulas": [{"formula": "Zr2Al3", "space_group": "Fdd2", "share_of_atoms": 0.556, "formation_energy_eV_per_atom": -0.573, "structure_is_from": "the Materials Project"}, {"formula": "ZrAl3", "space_group": "I4/mmm", "share_of_atoms": 0.444, "formation_energy_eV_per_atom": -0.525, "structure_is_from": "the Materials Project"}], "energy_above_that_mixture_meV_per_atom": -52}, "measured": ["Measured on ZrAl2 (C14, MgZn2 type Laves phase, P63/mmc): density 4.56 g/cm³ (calculated from X-ray cell).", "Measured on Al2Zr (C14 Laves, MgZn2 type (hP12), P63/mmc): formation enthalpy -168.9 kJ/mol (298 K, solution calorimetry in liquid Al)."], "notes_on_the_results": {"notes": ["Another structure of this formula, one from the Materials Project in space group P6_3/mmc too, lies 3 meV per atom below the crystal, which counts as a tie, and has nearly the same volume.", "No lower state came from starting with parallel spins."]}, "run_times": {"relaxation_and_ground_state": ["The learned potential PET-MAD, first guess at the structure, which DFT may not use (24 atoms): 12 s on 4 vCPUs (AMD EPYC).", "r²SCAN single point, 2 runs (24 atoms): 11 s (98 k-points, light settings) and 17 s (50 k-points, spin-polarised) on 4 vCPUs (AMD EPYC).", "r²SCAN single point, 3 runs (24 atoms): from 7 s (98 k-points, spin-polarised, light settings) to 9 s (300 k-points) on 16 vCPUs (AMD EPYC), summing to 25 s.", "r²SCAN relaxation (24 atoms, 147 k-points, 5 steps): 9 s on 16 vCPUs (AMD EPYC).", "r²SCAN single point with band energies (24 atoms, 192 k-points, bands at 69 k-points): 11 s on 16 vCPUs (AMD EPYC).", "Together these used 15 vCPU-minutes."]}}